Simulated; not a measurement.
{"formula": "Ti3Au2Al", "space_group": "P4/mmm", "property": "optical response and colour of a metal", "method": {"name": "r²SCAN", "program": "dft", "known_error": "In our tests on 21 metals, its reflectance near 633 nm missed the measured one by 4 percentage points in the median, but by 19 to 28 in copper, TiN and AuAl₂, and in an earlier test by 38 in VN."}, "notes": ["The spectrum is that of independent particles, without local fields or spin–orbit coupling. The free electrons' damping isn't calculated, but taken as 0.1 eV. The transitions between bands are smeared by 0.1 eV, and their lifetimes, which would smooth peaks and dips, are left out.", "A reflectance is a flat surface's at normal incidence, and the colour is that of its mirror reflection in daylight. They and ε are means over polarisations. The film is free-standing and has that mean ε, and the sunlight is AM1.5G. The sphere is far smaller than the wavelength, and a value for a range is a mean over photon energy.", "r²SCAN puts the filled d bands of Au too high, so any transitions from them begin too low, in a true metal by some tenths of an eV. These are the figures of the magnetic order that is given, and can change much with that order. The plasma energy and colour can be far off if the moments are false.", "The lowest plasmon is taken as the first energy at which ε₁ rises through zero with an ε₂ under 2, or under 5 if that zero is sharp. The strongest peak of energy loss can lie far higher. Over 8 eV ε₁ often grazes zero, so the plasmon can be many eV wide, and another zero could have counted. Its energy hasn't been tested against measurement.", "The remaining notes are on the crystal's structure and ground state.", "r²SCAN can give a metal moments that are too large, or that the real one lacks, and can choose the wrong order."], "values": {"unscreened_plasma_energy_of_free_electrons_eV": 4.61, "least_unscreened_plasma_energy_over_polarisations_eV": 3.0, "polarisation_of_plasmon_and_onset": "across c", "lowest_plasmon_eV": 12.85, "interband_onset_eV": null, "reflectance_percent": {"450 nm": 51, "550 nm": 51, "633 nm": 51, "650 nm": 51}, "permittivity_at_633_nm": {"ε1": 0.38, "ε2": 17}, "interband_ε2": {"0.5 eV": 54, "0.75 eV": 44, "1 eV": 26, "1.25 eV": 24, "1.5 eV": 21, "2 eV": 17, "3 eV": 12, "5 eV": 9.3}, "colour_CIELAB": {"L*": 77, "a*": -1, "b*": 0, "C*": 1}, "sunlight_absorbed_by_an_opaque_piece_percent": 42, "daylight_through_a_10_nm_film_percent": 25, "width_of_hyperbolic_range_eV": 0.0, "absorption_of_a_small_sphere_in_water_um2_per_um3": {"400 to 700 nm": 17, "700 to 1350 nm": 6.3}, "mean_interband_ε2_from_800_to_2500_nm": 32}, "structure": {"cell": {"a": 2.891, "c": 11.965}, "sites": [["Ti", "1a", 0, 0, 0], ["Ti", "2g", 0, 0, 0.3352], ["Au", "2h", 0.5, 0.5, 0.1672], ["Al", "1d", 0.5, 0.5, 0.5]], "relaxed_in": "r²SCAN", "starting_structure": "a calculated one from the Alexandria database"}, "ground_state": {"method": "r²SCAN", "program": "dft", "energy_above_hull_meV_per_atom": 64, "magnetic_order": "ferrimagnetic"}, "notes_on_the_results": {"notes": ["The free electrons' plasma energy is 4.61 eV (5.2 across c and 3.0 along c). The plasmon is given for light polarised across c, where the crystal conducts best. That polarisation's ε₁ first rises through zero at 1.81 eV, but with an ε₂ of 18 that is too damped to count as a plasmon. The lowest zero that is sharp, or has little loss, is the plasmon at 12.85 eV.", "Up to 8 eV, the mean ε₂ of the transitions between bands has a local peak of 12 at 5.5 eV. For light polarised across c, the ε₂ of the transitions between bands is already over 1 at 0.3 eV, the lowest energy that is looked at, so no onset is given. A clear window, in which it stays under 1 just above the plasmon, is looked for only where the plasmon lies under 5 eV.", "At 633 nm, by axis, ε is 1.5 + 19i across c and −1.9 + 14i along c.", "Between 0.5 and 5 eV, a small sphere of it in water absorbs with its most prominent peak at 4.09 eV, where its cross-section for each volume is 47 μm² per μm³ and ε is −0.66 + 7.0i for the polarisation that absorbs most. The sphere's plasmon needs ε₁ near −3.5 and a small ε₂.", "From 2.41 eV to 4.17 eV, ε₁ is negative for one polarisation and positive for another, and that is the widest of several such stretches. But to count as hyperbolic it has to be larger in size than ε₂ in both, and no such range is 0.05 eV wide. Within that stretch it comes nearest at 3.54 eV, where ε is −2.1 + 9.5i across c and 1.6 + 7.0i along c."]}, "run_times": {"this_property": ["r²SCAN single point with independent-particle optics (6 atoms, 864 k-points, 432-point k-mesh for the optics, 87 bands, k·p interpolation between the k-points, spin-polarised): 2.3 min on 4 vCPUs (Intel Xeon)."]}}